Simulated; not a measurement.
{"formula": "C16H12N2O", "space_group": "P2_1", "property": "orbital make-up of the electronic states", "method": {"name": "r²SCAN+rVV10, with Löwdin's projections of the states", "program": "our DFT code", "known_error": "In our tests on 61 crystals, our DFT code and VASP agreed within 0.05 eV on a centre and 1 point on a share nine times in ten, but another choice of orbitals often changes a share by 10 to 60% of itself, and typically moves a centre by 0.1 eV, or by 0.3 for an early metal's d and 0.7 for a metal's p."}, "notes": ["Our DFT code projects the states on free atoms' orbitals, made orthogonal by Löwdin's method, and our own script averages over energy, so counts and shares are approximate.", "A shell's centre is the mean energy of the middle 80% of its filled states, over all its element's atoms, and its marks are the means around their 10% and 90% points. Its count includes its share of the bonds, so a formally empty shell has one too.", "Energies are from the valence-band top, and states are counted down to −12 eV. A shell may have gaps between its marks, so its centre is a mean and needn't be a level. Weight in a distant band can pull a mark far out, and the centre too.", "The shares of the highest filled and the lowest empty state are means over any states that are degenerate with them. Those within 0.3 eV can differ, since a flatter band nearby can outweigh that state.", "The rest of the states lies in shells that aren't named, such as most elements' outer s, or in no orbital, as between the atoms."], "caution": "Some of these results are doubtful; see the notes after them.", "structure": {"cell": {"a": 3.779, "b": 15.48, "c": 9.312, "beta": 91.04}, "sites": [["C", "2a", 0.1068, -0.0033, 0.1792], ["C", "2a", -0.0514, 0.8688, 0.7429], ["C", "2a", 0.0873, 0.9279, 0.4117], ["C", "2a", -0.0946, 0.828, 0.8886], ["C", "2a", 0.0835, 0.5, 0.5304], ["C", "2a", 0.1808, 0.9266, 0.2685], ["C", "2a", 0.0602, 0.5685, 0.7651], ["C", "2a", 0.1961, 0.5086, 0.3842], ["C", "2a", 0.1562, 0.5726, 0.6213], ["C", "2a", 0.356, 0.5841, 0.3399], ["C", "2a", 0.3314, 0.654, 0.5727], ["C", "2a", 0.3256, 0.2163, 0.7971], ["C", "2a", 0.4338, 0.5738, 0.1938], ["C", "2a", 0.4021, 0.2243, 0.65], ["C", "2a", 0.433, 0.6572, 0.4214], ["C", "2a", 0.4038, 0.1429, 0.8774], ["H", "2a", 0.1804, 0.995, 0.0674], ["H", "2a", 0.1909, 0.3301, 0.3385], ["H", "2a", 0.1516, 0.8729, 0.4792], ["H", "2a", 0.3726, 0.3222, 0.0841], ["H", "2a", 0.0403, 0.8654, 0.9722], ["H", "2a", 0.1219, 0.6239, 0.8321], ["H", "2a", 0.0209, 0.7635, 0.8838], ["H", "2a", 0.3162, 0.8706, 0.2264], ["H", "2a", 0.2268, 0.8709, 0.7143], ["H", "2a", 0.1957, 0.2699, 0.8492], ["H", "2a", 0.3303, 0.283, 0.5931], ["H", "2a", 0.3408, 0.1398, 0.9904], ["O", "2a", 0.3849, 0.7148, 0.6559], ["N", "2a", 0.1889, 0.4571, 0.2651], ["N", "2a", 0.3297, 0.4941, 0.1485]], "relaxed_in": "r²SCAN+rVV10", "starting_structure": "a measured one from the Crystallography Open Database"}, "values": {"filled_shells": {"C 2p": {"electrons_per_atom": 2.8, "centre_eV": -5.24, "lower_mark_eV": -9.7, "upper_mark_eV": -1.5}, "H 1s": {"electrons_per_atom": 0.7, "centre_eV": -5.86, "lower_mark_eV": -10.1, "upper_mark_eV": -3.5}, "O 2p": {"electrons_per_atom": 4.6, "centre_eV": -3.48, "lower_mark_eV": -6.8, "upper_mark_eV": -0.9}, "N 2p": {"electrons_per_atom": 3.1, "centre_eV": -5.07, "lower_mark_eV": -10.1, "upper_mark_eV": -1.1}}, "shares_within_0.3_eV_of_the_valence_band_top_percent": {"C 2p": 70, "N 2p": 23, "O 2p": 6, "the rest": 1}, "shares_within_0.3_eV_of_the_conduction_band_bottom_percent": {"C 2p": 67, "N 2p": 15, "O 2p": 14, "H 1s": 1, "the rest": 3}, "shares_of_the_highest_filled_state_percent": {"C 2p": 73, "N 2p": 21, "O 2p": 5, "the rest": 1}, "shares_of_the_lowest_empty_state_percent": {"C 2p": 69, "O 2p": 15, "N 2p": 13, "H 1s": 1, "the rest": 2}}, "ground_state": {"method": "r²SCAN+rVV10", "program": "our DFT code", "energy_above_hull_meV_per_atom": 203, "magnetic_order": "none"}, "notes_on_the_results": {"notes": ["What a shell has below the lowest energy that is counted, as in the 2s bands of N, O and F, is left out, so its count can be short. That limit may run through a band here, so the marks and centres of H 1s and N 2p may depend on it.", "The remaining notes are on the crystal's structure and ground state.", "The crystal's relaxation moved far from the starting structure.", "Its volume ends 9% smaller than in the measured structure from which it began. The calculation leaves out thermal and zero-point expansion.", "In our tests on crystals of molecules, so narrow a gap in r²SCAN+rVV10 was typically 25 to 40% narrower than HSE06's, which may itself be too narrow."]}, "run_times": {"this_property": ["Our DFT code, r²SCAN+rVV10 single point with density of states (62 atoms, 63 k-points, 360-point k-mesh for the density of states): 5.5 min on 16 vCPUs (Intel Xeon)."]}}